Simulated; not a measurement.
{"formula": "KNiIO6", "space_group": "P312", "property": "Pockels effect", "method": {"name": "r²SCAN perturbation theory for χ⁽²⁾, the Raman tensors, the Born charges and the vibrations at Γ, in a clamped cell at 0 K and at low optical frequency", "program": "The DFT code, with our own scripts for combining those by Veithen, Gonze and Ghosez's formula", "known_error": "In our tests on ten bulk crystals with gaps over 1.5 eV in r²SCAN, a main entry was typically 16% from the measured one and 0.6 to 1.3 times it, but three or four times off against films of AlN and GaN, and other entries were rougher."}, "notes": ["r is in Voigt's notation, with x along a and z along c. Symmetry gives the entries that aren't listed, and all change sign in the inverted crystal.", "Each largest value is over all polarisations of the light and directions of the field. The field's sense, which isn't given, is the one that makes r positive, and its parts' signs follow that.", "A field E changes the refractive index n by −n³rE/2.", "The values leave out spin–orbit coupling.", "The remaining notes are on the crystal's structure and ground state.", "The gap in r²SCAN is typically 20 to 30% too narrow, by our tests."], "values": {"largest_r_pm_per_V": 0.82, "largest_n3r_pm_per_V": 9.9, "largest_n3r_over_the_permittivity_along_the_field_pm_per_V": 1.04, "of_the_largest_r": {"light_polarised": "at θ = 82° from z and φ = 0° from x", "field": "at θ = 90° from z and φ = 90° from x", "electrons_part_pm_per_V": 1.73, "ions_part_pm_per_V": -0.91, "clamped_permittivity_along_the_field": 9.64, "vibrations_that_give_most": [{"frequency_cm-1": 517, "part_pm_per_V": -1.0, "kinetic_energy": "76% on O and 23% on Ni"}, {"frequency_cm-1": 387, "part_pm_per_V": 0.4, "kinetic_energy": "43% on Ni, 38% on O and 19% on I"}, {"frequency_cm-1": 533, "part_pm_per_V": 0.34, "kinetic_energy": "89% on O"}]}, "of_the_largest_n3r_over_the_permittivity": {"light_polarised": "at θ = 87° from z and φ = 0° from x", "field": "at θ = 59° from z and φ = 90° from x", "refractive_index": 2.297, "r_pm_per_V": 0.7, "electrons_part_pm_per_V": 1.51, "ions_part_pm_per_V": -0.81, "clamped_permittivity_along_the_field": 8.2, "vibrations_that_give_most": [{"frequency_cm-1": 517, "part_pm_per_V": -0.82, "kinetic_energy": "76% on O and 23% on Ni"}, {"frequency_cm-1": 387, "part_pm_per_V": 0.32, "kinetic_energy": "43% on Ni, 38% on O and 19% on I"}]}, "r_pm_per_V": {"r22": -0.81, "r41": -0.11}, "electrons_parts_pm_per_V": {"r22": -1.76, "r41": 0.0}, "ions_parts_pm_per_V": {"r22": 0.96, "r41": -0.11}, "refractive_indices_for_light_polarised": {"across c": 2.301, "along c": 1.58}}, "structure": {"cell": {"a": 4.954, "c": 6.076}, "sites": [["K", "1a", 0, 0, 0], ["Ni", "1d", "1/3", "2/3", 0.5], ["I", "1f", "2/3", "1/3", 0.5], ["O", "6l", 0.0028, 0.3769, 0.6733]], "relaxed_in": "r²SCAN", "starting_structure": "a calculated one from the Materials Project"}, "ground_state": {"method": "r²SCAN", "program": "dft", "energy_above_hull_meV_per_atom": 0, "magnetic_order": "none"}, "notes_on_the_results": {"notes": ["The electrons' response keeps r²SCAN's own gap, which is about 1.8 eV on its k-mesh, though a mesh can miss the band edges. The cell is clamped, as above its acoustic resonances, so the part that a piezoelectric strain adds is left out.", "The product n³r is largest for about the same light and field as r."]}, "run_times": {"this_property": ["r²SCAN DFPT Raman tensors and χ⁽²⁾ with their ground state (9 atoms, 100 k-points, further k-points of its own for the field's response): 48 s on 16 vCPUs (Intel Xeon).", "r²SCAN DFPT Γ-point phonons, permittivity and Born charges with their ground state (9 atoms, 150 k-points, further k-points of its own for the field's response): 22 s on 16 vCPUs (AMD EPYC).", "Together these used 19 vCPU-minutes."]}}